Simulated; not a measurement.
{"formula": "Au7Sb", "space_group": "C2/m", "property": "relaxed structure and formation energy", "method": {"name": "r²SCAN", "program": "dft", "known_error": "On alloys and other crystals with few anions or none in our tests, it missed measured formation enthalpies by 0.05 eV per atom and volumes by 1.5% on average. Its competing phases and elements may have used any of our builds. Put on one zero, their energies agreed within 0.13 meV per atom in nine of ten, but about one magnetic run in fifty ended in another state."}, "notes": ["A learned potential took the relaxation's first steps, and DFT finished it. No distortion of lower symmetry was looked for, except any that an order of spins or orbitals brings, so the crystal may be unstable against one.", "The values with spin–orbit coupling rest on a further run, with no atom moved. All the others leave it out.", "The hull is built from a list of measured and predicted phases of these elements, in the same method. Most of those were relaxed by a learned potential and then loosely by DFT, which in a few left the potential's cell as it was.", "In our tests the cohesive energies of 22 transition metals missed by 0.4 eV per atom on average, and a compound carries its elements' errors in proportion.", "The states at the Fermi level are averaged over about 0.1 eV.", "A label such as Au1 counts that element's sites, in the structure's order.", "The formation energy is relative to fcc Au and rhombohedral Sb."], "structure": {"cell": {"a": 9.374, "b": 3.989, "c": 8.602, "beta": 112.79}, "sites": [["Au", "2a", 0, 0, 0], ["Au", "4i", 0.2395, 0, 0.3654], ["Au", "4i", 0.2584, 0, 0.8814], ["Au", "4i", 0.5102, 0, 0.7615], ["Sb", "2c", 0, 0, 0.5]], "relaxed_in": "r²SCAN", "before_relaxation": {"source": "a calculated one from the Alexandria database", "space_group": "C2/m", "cell": {"a": 9.486, "b": 4.326, "c": 8.279, "beta": 116.58}, "sites": [["Au", "2a", 0, 0, 0], ["Au", "4i", 0.2489, 0, 0.3703], ["Au", "4i", 0.2496, 0, 0.8805], ["Au", "4i", 0.4957, 0, 0.7551], ["Sb", "2c", 0, 0, 0.5]]}}, "values": {"formation_energy_eV_per_atom": 0.06, "energy_above_hull_meV_per_atom": 71, "cohesive_energy_eV_per_atom": 3.25, "band_gap_eV": 0.0, "states_at_fermi_level_per_eV_per_atom": 0.28, "unenhanced_sommerfeld_coefficient_mJ_per_K2_per_mol_of_atoms": 0.65, "density_g_per_cm3": 16.81, "volume_Å3_per_atom": 18.53, "magnetic_order": "none", "formation_energy_with_spin_orbit_eV_per_atom": 0.068, "band_gap_with_spin_orbit_eV": 0.0, "states_at_fermi_level_with_spin_orbit_per_eV_per_atom": 0.29, "dimensions_of_bonding": 3, "is_polar": false, "nearest_neighbours_Å": {"Au–Au": 2.89, "Au–Sb": 2.9}, "neighbours": {"Au1": "12 Au (8 at 2.89, 2 at 2.97 and 2 at 3.08 Å) [cuboctahedron]", "Au2": "3 Sb (1 at 2.90 and 2 at 3.01 Å) and 9 Au at 2.92 to 3.37 Å [cuboctahedron]", "Au3": "11 Au at 2.89 to 3.00 Å and 1 Sb at 3.24 Å [cuboctahedron]", "Au4": "10 Au (9 at 2.89 to 3.00 and 1 at 3.37 Å) and 2 Sb at 2.98 Å [cuboctahedron]", "Sb": "12 Au at 2.90 to 3.24 Å [cuboctahedron]"}, "shortest_distances_of_other_pairs_Å": {"Sb–Sb": 3.99}, "lowest_mixture_of_other_formulas": [{"formula": "Au", "share_of_atoms": 0.812}, {"formula": "AuSb2", "space_group": "Pa-3", "share_of_atoms": 0.188, "formation_energy_eV_per_atom": -0.059, "structure_is_from": "the Materials Project"}], "energy_above_that_mixture_meV_per_atom": 71}, "notes_on_the_results": {"notes": ["Another structure of this formula, one from Alexandria in space group P-1, is level with the crystal, and has nearly the same volume.", "No lower state came from starting with parallel spins."]}, "run_times": {"relaxation_and_ground_state": ["The learned potential PET-MAD, first guess at the structure, which DFT may not use (8 atoms): 15 s on 4 vCPUs (AMD EPYC).", "r²SCAN single point, 4 runs (8 atoms): from 12 s (240 k-points, light settings) to 23 s (240 k-points, spin-polarised, light settings) on 4 vCPUs (AMD EPYC), summing to 71 s.", "r²SCAN single point (8 atoms, 675 k-points): 9 s on 16 vCPUs (AMD EPYC).", "r²SCAN relaxation, 2 runs (8 atoms, 288 k-points): 12 s (6 steps) and 23 s (10 steps) on 16 vCPUs (AMD EPYC).", "r²SCAN single point with band energies (8 atoms, 288 k-points, bands at 432 k-points): 20 s on 16 vCPUs (AMD EPYC).", "r²SCAN single point with density of states (8 atoms, 144 k-points, 1,152-point k-mesh for the density of states): 9 s on 16 vCPUs (AMD EPYC).", "r²SCAN+SOC single point with density of states (8 atoms, 144 k-points, 1,152-point k-mesh for the density of states): 46 s on 16 vCPUs (AMD EPYC).", "Together these used 37 vCPU-minutes."]}}